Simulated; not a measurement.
{"formula": "Tl2Zn2CrSe4", "space_group": "C2/m", "property": "relaxed structure and formation energy", "method": {"name": "r²SCAN+rVV10", "program": "our DFT code"}, "notes": ["A learned potential took the relaxation's first steps, and DFT finished it. No distortion of lower symmetry was looked for, except any that an order of spins or orbitals brings, so the crystal may be unstable against one.", "The values with spin–orbit coupling rest on a further run, with no atom moved and the spins started along c. All the others leave it out. In our tests on six compounds, our DFT code and VASP differed by 0.01 eV per atom on average in the coupling's effect on the formation energy.", "The hull is built from a list of measured and predicted phases of these elements, in the same method. Most of those were relaxed by a learned potential and then loosely by DFT, which in a few left the potential's cell as it was.", "In our tests the cohesive energies of 22 transition metals missed by 0.4 eV per atom on average, and a compound carries its elements' errors in proportion.", "Without spin–orbit coupling, which lowers free atoms of Tl, Pb, Bi and Po, the cohesive energy is too high.", "A label such as Se1 counts that element's sites, in the structure's order.", "Our list of phases has no other structure of this formula, so none was compared.", "Its gap is called direct or indirect in the zone of the magnetic cell, which is twice as large as the crystal's primitive cell and folds its bands.", "Without a U, the gap in r²SCAN+rVV10 of a compound with moments on an open d shell can be several times too narrow.", "With spin–orbit coupling a gap in r²SCAN+rVV10 is usually too narrow, so it needn't be nearer the real one than the gap without.", "r²SCAN+rVV10 can choose the wrong magnetic order, or give one to a crystal that really has none."], "structure": {"cell": {"a": 15.843, "b": 3.862, "c": 7.486, "beta": 107.36}, "sites": [["Tl", "4i", 0.1218, 0, 0.5333], ["Zn", "4i", 0.3285, 0, 0.0114], ["Cr", "2a", 0, 0, 0], ["Se", "4i", 0.2165, 0, 0.1984], ["Se", "4i", 0.4797, 0, 0.2138]], "relaxed_in": "r²SCAN+rVV10", "before_relaxation": {"source": "a calculated one from the Alexandria database", "space_group": "C2/m", "cell": {"a": 16.236, "b": 3.905, "c": 7.571, "beta": 107.42}, "sites": [["Tl", "4i", 0.1215, 0, 0.5296], ["Zn", "4i", 0.3283, 0, 0.0091], ["Cr", "2a", 0, 0, 0], ["Se", "4i", 0.2189, 0, 0.2006], ["Se", "4i", 0.4788, 0, 0.2083]]}}, "values": {"formation_energy_eV_per_atom": -0.634, "energy_above_hull_meV_per_atom": 55, "cohesive_energy_eV_per_atom": 3.15, "band_gap_eV": 0.95, "gap_is_direct": false, "least_direct_gap_eV": 1.14, "density_g_per_cm3": 6.89, "volume_Å3_per_atom": 24.28, "magnetic_order": "antiferromagnetic", "kind_of_order_is_decided_in_this_method": true, "net_moment_μB_per_formula_unit": 0.0, "formation_energy_with_spin_orbit_eV_per_atom": -0.6, "band_gap_with_spin_orbit_eV": 0.81, "dimensions_of_bonding": 3, "is_polar": false, "nearest_neighbours_Å": {"Zn–Se": 2.42, "Cr–Se": 2.59, "Tl–Se": 3.28}, "neighbours": {"Tl": "7 Se (1 at 3.28, 4 at 3.36 and 2 at 3.42 Å) and 1 Tl at 3.74 Å", "Zn": "4 Se (1 at 2.42, 2 at 2.46 and 1 at 2.57 Å) [ZnSe₄ tetrahedron, angles 103 to 116°]", "Cr": "6 Se (4 at 2.59 and 2 at 3.31 Å) [CrSe₆ octahedron, uneven bonds, angles 84 to 96°]", "Se1": "3 Zn (2 at 2.46 and 1 at 2.57 Å), 3 Tl (1 at 3.28 and 2 at 3.36 Å) and 1 Cr at 3.31 Å", "Se2": "1 Zn at 2.42 Å, 2 Cr at 2.59 Å and 4 Tl (2 at 3.36 and 2 at 3.42 Å)"}, "shortest_distances_of_other_pairs_Å": {"Zn–Zn": 3.11, "Zn–Cr": 3.35, "Tl–Zn": 3.79, "Cr–Cr": 3.86, "Tl–Cr": 3.88}, "lowest_mixture_of_other_formulas": [{"formula": "ZnSe", "space_group": "F-43m", "share_of_atoms": 0.444, "formation_energy_eV_per_atom": -0.828, "structure_is_from": "the Materials Project"}, {"formula": "TlCrSe2", "space_group": "P-3m1", "share_of_atoms": 0.444, "formation_energy_eV_per_atom": -0.72, "structure_is_by_analogy": true}, {"formula": "Tl", "share_of_atoms": 0.111}], "energy_above_that_mixture_meV_per_atom": 55}, "notes_on_the_results": {"notes": ["Through its 7 Se, Tl shares faces with 3 Tl and 1 Cr, edges with 4 Tl, 3 Zn and 1 Cr, and corners with 7 Zn and 6 Cr. Through its 4 Se, Zn shares edges with 3 Tl, 2 Zn and 2 Cr, and corners with 7 Tl, 2 Zn (Zn–Se–Zn 104°) and 1 Cr. Through its 6 Se, Cr shares faces with 2 Tl, edges with 2 Tl, 4 Zn and 2 Cr, and corners with 12 Tl and 2 Zn.", "The formation energy is relative to hcp Tl, hcp Zn, antiferromagnetic bcc Cr and trigonal Se."], "on_the_method": {"known_error": "On compounds with a large volume per atom in our tests, it missed measured formation enthalpies by 0.06 eV per atom and volumes by 1.7% on average. Its competing phases and elements may have used any of our builds. Put on one zero, their energies agreed within 0.13 meV per atom in nine of ten, but about one magnetic run in fifty ended in another state."}}, "run_times": {"relaxation_and_ground_state": ["The learned potential PET-OMat, first guess at the structure, which DFT may not use (9 atoms): 9 s on 4 vCPUs (AMD EPYC).", "Our DFT code, r²SCAN+rVV10 single point, 6 runs (9 atoms, spin-polarised): from 14 s (64 k-points, light settings) to 74 s (48 k-points) on 4 vCPUs (Intel Xeon), summing to 2.9 min.", "Our DFT code, r²SCAN+rVV10 single point, 8 runs (spin-polarised): from 10 s (18 atoms, 32 k-points, light settings) to 54 s (36 atoms, 36 k-points, light settings) on 16 vCPUs (Intel Xeon), summing to 2.3 min.", "Our DFT code, r²SCAN+rVV10 relaxation, 4 runs (spin-polarised): from 19 s (9 atoms, 192 k-points, 2 steps) to 71 s (9 atoms, 96 k-points, 8 steps) on 16 vCPUs (Intel Xeon), summing to 2.4 min.", "Our DFT code, r²SCAN+rVV10 single point with band energies, 4 runs (18 atoms, spin-polarised): from 18 s (96 k-points, bands at 30 k-points) to 60 s (96 k-points, bands at 114 k-points) on 16 vCPUs, summing to 2.2 min.", "Our DFT code, r²SCAN+rVV10+SOC single point with band energies, 2 runs (18 atoms, 40 k-points): 50 s (bands at 11 k-points) and 94 s (with a search for the band edges over many further k-points) on 16 vCPUs (Intel Xeon).", "Together these used 2.7 vCPU-hours."]}}